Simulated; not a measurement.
{"formula": "Ba3Ta2S8", "space_group": "R-3m", "property": "band gap", "method": {"name": "HSE06, without phonons or spin–orbit coupling, but for the values that name the coupling", "program": "dft", "known_error": "In our tests on 150 semiconductors to which it gave 1 to 4 eV, HSE06 missed the measured gap by 0.3 eV on average, and was up to about 1 eV too narrow in ionic ones."}, "notes": ["The change that spin–orbit coupling makes to the gap is from HSE06 made self-consistent with it.", "Coordinates of k are in the reciprocal axes of the conventional cell."], "structure": {"cell": {"a": 6.885, "c": 26.408}, "sites": [["Ba", "3a", 0, 0, 0], ["Ba", "6c", 0, 0, 0.2064], ["Ta", "6c", 0, 0, 0.4065], ["S", "6c", 0, 0, 0.321], ["S", "18h", 0.1572, 0.8428, 0.1043]], "relaxed_in": "r²SCAN+rVV10", "starting_structure": "a calculated one from the Alexandria database"}, "values": {"band_gap_eV": 3.1, "gap_type": "indirect", "valence_top_at": "Γ", "conduction_bottom_at": "zone-boundary point k = (0.5, 0, 0.5)", "least_direct_gap_eV": 3.33, "least_direct_gap_at": "zone-boundary point k = (0, 0, 1.5)", "band_gap_with_spin_orbit_eV": 3.1, "least_direct_gap_with_spin_orbit_eV": 3.31}, "ground_state": {"method": "r²SCAN+rVV10", "program": "dft", "energy_above_hull_meV_per_atom": 29, "band_gap_eV": 2.56, "band_gap_with_spin_orbit_eV": 2.56, "magnetic_order": "none"}, "notes_on_the_results": {"notes": ["The remaining notes are on the crystal's structure and ground state.", "The crystal lies 29 meV per atom above another structure of this formula, a measured one (COD 1530515) in space group P2/m."]}, "run_times": {"this_property": ["HSE06 single point with band energies, 2 runs (13 atoms): 16 s (16 k-points, bands at 2 k-points) and 23 s (36 k-points, bands at 3 k-points) on 16 vCPUs (AMD EPYC).", "HSE06+SOC single point with band energies (13 atoms, 16 k-points, bands at 2 k-points): 1.9 min on 16 vCPUs (AMD EPYC).", "Together these used 41 vCPU-minutes."]}}